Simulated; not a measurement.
{"formula": "Li2Sn", "space_group": "Cmcm", "property": "Bader charges", "method": {"name": "r²SCAN, with Bader's analysis of the density", "program": "our DFT code", "known_error": "In our tests on over 100 crystals, our DFT code's and VASP's mean charges of an element differed by 0.01 e in the median, and by about 0.3 e at most, in perchlorates, where our DFT code's match a calculation with all the electrons."}, "notes": ["A Bader charge is not an oxidation state: in a salt it's usually smaller, and in an alloy it also counts how the atoms share the space.", "Our own script averages the atoms' charges, and gives any maximum of the density on a bond between two like atoms of a non-metal or metalloid to those atoms.", "Electrons between the atoms, as in an electride, count as an atom's unless the density has a maximum there.", "The values leave out spin–orbit coupling."], "structure": {"cell": {"a": 9.019, "b": 5.079, "c": 4.884}, "sites": [["Li", "8g", 0.17, 0.1865, 0.25], ["Sn", "4c", 0, 0.6938, 0.25]], "relaxed_in": "r²SCAN", "starting_structure": "a calculated one from the Open Quantum Materials Database"}, "values": {"mean_charges_e": {"Li": 0.85, "Sn": -1.7}, "mean_basin_volumes_Å3": {"Li": 4.0, "Sn": 48.0}}, "ground_state": {"method": "r²SCAN", "program": "our DFT code", "energy_above_hull_meV_per_atom": 6, "magnetic_order": "none"}, "run_times": {"this_property": ["Our DFT code, r²SCAN single point with Bader charges (6 atoms, 800 k-points): 22 s on 4 vCPUs (Intel Xeon)."]}}